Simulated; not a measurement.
{"property": "how strain changes a hop's barrier", "host": "zinc-blende ZnSe", "formula": "ZnSe", "defect": "an interstitial C", "symbol": "C_i", "method": "Plane-wave PAW DFT, in a supercell of 256 sites with one k-point away from Γ, Gaussian smearing of 0.01 eV and no symmetry, at 0 K and without vibrations, dispersion or spin–orbit coupling. The starts are the lowest form and the highest saddle of the lowest path for long-range travel that a search with elastic bands had found in r²SCAN, without strain and with an older build. r²SCAN relaxed the atoms to 0.005 eV/Å without strain, and to 0.01 at each strain of the series. The saddle, to twice those forces, came from a minimum-mode search that tested its curvature and order once but not its ends, and was mostly followed by relaxations across that mode and our own Newton steps along it. HSE06 and PBEsol each moved the atoms again, without strain. Each method has its own lattice and elastic constants, and its cutoff's middle is 450 eV in r²SCAN, 390 eV in HSE06 and 390 eV in PBEsol. Each relaxed cell was searched for lower electronic states. A strained one starts from the unstrained structure and magnetic order, so another form may come lower under strain. Dipoles come from the stress less the perfect supercell's, averaged over the defect's own symmetry. Charged formation energies have Kumagai and Oba's correction, with r²SCAN's static permittivity and its slope in the strain. Their dipoles take the band edge's own slope, in place of the program's estimated offset. A barrier is a plain difference of energies.", "known_error": "This kind missed its check against measurements. The main methods missed five measured migration volumes, all small, by 93% of their mean size on average. Only one was in a host with a gap, germanium, where r²SCAN has the right sign but over twice the size. No saddle's anisotropy was checked. A migration volume can depend on the supercell's size, mostly in oxides and Ge. In r²SCAN a larger supercell changed 13 of 77 migration volumes by over 10% and 0.5 Å³, with a median of 19% among those. Ten of them were among the 32 in oxides, and two among the five in Ge.", "definitions": "Strain and stress are positive in tension. The conventional cell's a lies along x and its b in the plane of x and y, and tensors are listed as xx, yy, zz, yz, xz and xy. The elastic dipole is minus the formation energy's slope in the strain, with the atoms' chemical potentials fixed. The relaxation volume is that energy's slope in the pressure, where 1 Å³ is 6.24 meV/GPa. It's the crystal's change of volume at a fixed number of sites. An atom's listed neighbours are only its nearest, and may leave out bonds that are over about a tenth longer. A charged defect's values depend on where its electrons go, and have the Fermi level tied to the valence band's top unless they name the conduction band. Where a strain splits either edge, dipoles and slopes take its mean. The barrier is the saddle's energy over the lowest form's, which needn't lie beside it, and leaves out the defect's formation. The migration dipole is the saddle's less the mean over the lowest form's orientations, and a positive migration volume means that pressure raises the barrier. Under biaxial strain the crystal is a film on the named plane with a free face, and under uniaxial stress a bar along the named direction with free sides, both by linear elasticity. Slopes are for the printed orientation under each equivalent plane or direction. The series takes at each sign the one that lowers the energy most, as if the defect could turn, and does so for the form and the saddle separately, so it gives the easiest copy of this hop, which needn't be enough for long-range travel. The barrier's slopes hold only while a strain splits the lowest form's orientations by less than kT.", "notes": ["Another form lay within 0.15 eV of the lowest, and could fall below it under strain.", "This charge needn't be the stable one at a given Fermi level."], "host_crystal": {"space_group": "F-43m", "a_b_c_Å": {"r²SCAN": [5.667, 5.667, 5.667], "HSE06": [5.701, 5.701, 5.701], "PBEsol": [5.634, 5.634, 5.634]}, "volume_per_atom_Å3": {"r²SCAN": 22.74, "HSE06": 23.16, "PBEsol": 22.35}, "bulk_modulus_GPa": {"r²SCAN": 65, "HSE06": 62, "PBEsol": 65}, "elastic_constants_in_r²SCAN_GPa": {"C11": 90, "C12": 53, "C44": 41}, "band_gap_eV": {"r²SCAN": 1.88, "HSE06": 2.34, "PBEsol": 1.24}, "gap_under_pressure_meV_per_GPa": {"r²SCAN": 65.6, "HSE06": 72.1, "PBEsol": 60.9}}, "lowest_form": {"charge": 2, "net_spin_μB": 0, "structure_in_r²SCAN": {"point_group_within_0.04_Å": "m", "in_words": "One C has 2 Se at 1.87 Å and 1 Zn at 1.92 Å, and lies 0.97 Å from a site of Zn, which in the perfect crystal has 4 neighbours at a mean 2.45 Å. One Zn has 1 C at 1.92 Å and 2 Se at 2.33 Å, and lies 0.95 Å from a site of Zn, which in the perfect crystal has 4 neighbours at a mean 2.45 Å. The host's other largest moves are Se by 0.44 Å, Se by 0.42 Å, Se by 0.37 Å and Se by 0.36 Å.", "nearest_atoms_Å": ["Zn -0.96 0.01 0.01", "C 0.96 -0.01 -0.01", "Se 1.73 -1.21 -1.22", "Se 1.71 1.21 1.20", "Se -1.73 1.57 -1.54", "Se -1.74 -1.54 1.57"]}, "Bader_charges_and_volumes_in_r²SCAN": "C -0.66 e and 14.0 Å³; Zn +0.85 e and 15.7 Å³; the perfect host's Se -0.84 e and 30.9 Å³; the perfect host's Zn +0.84 e and 14.6 Å³", "elastic_dipole_eV": {"r²SCAN": [17.8, 9.1, 9.1, -3.1, -0.3, -0.3], "HSE06": [18.2, 10.1, 10.1, -2.6, -1.3, -1.3], "PBEsol": [16.2, 7.7, 7.7, -3.1, 0.0, 0.0]}, "relaxation_volume_Å3": {"r²SCAN": 29.4, "HSE06": 33.0, "PBEsol": 26.0}, "relaxation_volume_with_the_Fermi_level_at_the_conduction_band_Å3": {"r²SCAN": 50.4, "HSE06": 56.1, "PBEsol": 45.5}}, "saddle": {"charge": 2, "net_spin_μB": 0, "structure_in_r²SCAN": {"point_group_within_0.04_Å": "m", "in_words": "One C lies between the sites, with 1 Se at 1.72 Å and 1 Zn at 1.91 Å. One Zn has 1 C at 1.91 Å and 2 Se at 2.33 Å, and lies 0.83 Å from a site of Zn, which in the perfect crystal has 4 neighbours at a mean 2.45 Å. The host's other largest moves are Zn by 0.60 Å, Zn by 0.60 Å, Se by 0.57 Å and Zn by 0.41 Å.", "nearest_atoms_Å": ["Zn -0.87 0.28 0.28", "C 0.87 -0.28 -0.28", "Se 1.95 -1.23 -1.23", "Se -1.70 1.79 -1.29", "Se -1.70 -1.29 1.79", "Zn 3.17 0.55 -2.93", "Zn 3.17 -2.93 0.55", "Zn -0.29 -2.86 -2.86"]}, "Bader_charges_and_volumes_in_r²SCAN": "C -0.56 e and 16.2 Å³; Zn +0.87 e and 14.9 Å³", "elastic_dipole_eV": {"r²SCAN": [16.2, 11.0, 11.0, -2.7, -0.9, -0.9], "HSE06": [16.1, 11.2, 11.2, -2.9, -0.6, -0.6], "PBEsol": [14.9, 10.2, 10.2, -2.5, -1.0, -1.0]}, "relaxation_volume_Å3": {"r²SCAN": 31.2, "HSE06": 33.0, "PBEsol": 29.0}, "relaxation_volume_with_the_Fermi_level_at_the_conduction_band_Å3": {"r²SCAN": 52.2, "HSE06": 56.1, "PBEsol": 48.5}}, "hop": {"largest_moves_between_its_ends": "C by (0.1, -1.0, -1.0) Å, Se by (0.2, -0.8, -0.8) Å and Zn by (0.8, 0.1, 0.1) Å", "barrier_eV": {"r²SCAN": 0.64, "HSE06": 0.8, "PBEsol": 0.69}, "migration_dipole_eV": {"r²SCAN": [4.2, -1.0, -1.0, -2.7, -0.9, -0.9], "HSE06": [3.3, -1.6, -1.6, -2.9, -0.6, -0.6], "PBEsol": [4.4, -0.4, -0.4, -2.5, -1.0, -1.0]}, "migration_volume_Å3": {"r²SCAN": 1.8, "HSE06": 0.0, "PBEsol": 3.0}, "slopes_of_the_barrier": {"meV_per_%_of_biaxial_strain": {"(0 0 1), (0 1 0)": {"r²SCAN": -44, "HSE06": -35, "PBEsol": -44}, "(1 0 0)": {"r²SCAN": 70, "HSE06": 70, "PBEsol": 59}}, "meV_per_%_of_strain_under_uniaxial_stress": {"[1 1 0], [1 0 1]": {"r²SCAN": -13, "HSE06": -11, "PBEsol": -12}, "[1 -1 0], [1 0 -1]": {"r²SCAN": -31, "HSE06": -24, "PBEsol": -32}, "[0 1 1]": {"r²SCAN": 62, "HSE06": 64, "PBEsol": 55}, "[0 1 -1]": {"r²SCAN": 9, "HSE06": 6, "PBEsol": 5}}}, "classical_rates_with_an_assumed_prefactor_of_1e13_per_s": {"at_400_°C": {"log10_of_hops_per_s": {"r²SCAN": 8.2, "HSE06": 7.0, "PBEsol": 7.8}, "factor_at_1_GPa_of_pressure": {"r²SCAN": 0.83, "HSE06": 1.0, "PBEsol": 0.73}, "range_of_the_methods_in_decades": 1.2}}}, "agreement_of_the_methods": "Each of the defect's volumes and slopes has 3 methods. Of the 11 that aren't close to zero, they agree on every sign, and their range is a median 19% of the largest size.", "series_in_r²SCAN": {"hydrostatic_pressure": {"volume_change_%": [-1.5, 0.0, 1.5], "pressure_GPa": [1.01, 0.0, -0.94], "lowest_form": {"mean_distance_from_C_to_its_2_nearest_Se_Å": [1.867, 1.867, 1.866]}, "saddle": {"mean_distance_from_C_to_its_1_nearest_Se_Å": [1.726, 1.724, 1.722]}, "barrier_eV": [0.654, 0.639, 0.635]}, "biaxial_strain_on_(0 0 1)_unless_another_is_named": {"strain_%": [-2.0, -1.0, 0.0, 1.0, 2.0], "stress_GPa": [-1.73, -0.84, 0.0, 0.78, 1.52], "volume_change_per_unit_strain": 0.83, "lowest_form": {"plane": ["(1 0 0)", "(1 0 0)", null, "(0 0 1)", "(0 0 1)"], "mean_distance_from_C_to_its_2_nearest_Se_Å": [1.863, 1.866, 1.867, 1.865, 1.865]}, "saddle": {"plane": ["(1 0 0)", "(1 0 0)", null, "(0 0 1)", "(0 0 1)"], "mean_distance_from_C_to_its_1_nearest_Se_Å": [1.718, 1.721, 1.724, 1.721, 1.718]}, "barrier_eV": [0.769, 0.7, 0.639, 0.659, 0.679]}, "uniaxial_stress_along_[1 1 0]_unless_another_is_named": {"strain_%": [-1.0, 0.0, 1.0], "stress_GPa": [-0.83, 0.0, 0.8], "volume_change_per_unit_strain": 0.42, "lowest_form": {"direction": ["[0 1 1]", null, "[1 -1 0]"], "mean_distance_from_C_to_its_2_nearest_Se_Å": [1.867, 1.867, 1.864]}, "saddle": {"direction": ["[0 1 1]", null, "[1 -1 0]"], "mean_distance_from_C_to_its_1_nearest_Se_Å": [1.722, 1.724, 1.725]}, "barrier_eV": [0.675, 0.639, 0.657]}}, "run_times": ["r²SCAN relaxation and search for lower states of the perfect supercell, in the DFT code (256 atoms): 343 s on 32 vCPUs (Intel Xeon).", "r²SCAN relaxation and search for lower states, in the DFT code (257 atoms): 960 s on 32 vCPUs (AMD EPYC 9755).", "r²SCAN relaxations and searches for lower states under strain of the perfect supercell, in the DFT code, 5 runs (256 atoms): 743 to 1,732 s each on 32 vCPUs (AMD EPYC 9755, Intel Xeon 6975P-C).", "r²SCAN relaxations and searches for lower states under strain, in the DFT code (257 atoms): 8,030 s on 32 vCPUs (AMD EPYC 9755).", "r²SCAN saddle search and search for lower states, in the DFT code (257 atoms): 3,017 s on 32 vCPUs (AMD EPYC 9755).", "r²SCAN saddle searches and searches for lower states under strain, in the DFT code (257 atoms): 9,294 s on 32 vCPUs (AMD EPYC 9755).", "HSE06 relaxation and search for lower states of the perfect supercell, in the DFT code (256 atoms): 89 s on one H100.", "HSE06 relaxation and search for lower states, in the DFT code (257 atoms): 134 s on one H100.", "HSE06 saddle search and search for lower states, in the DFT code (257 atoms): 157 s on one H100.", "PBEsol relaxation and search for lower states of the perfect supercell, in the DFT code (256 atoms): 365 s on 32 vCPUs (AMD EPYC 9755).", "PBEsol relaxation and search for lower states, in the DFT code (257 atoms): 503 s on 32 vCPUs (AMD EPYC 9755).", "PBEsol saddle search and search for lower states, in the DFT code (257 atoms): 655 s on 32 vCPUs (AMD EPYC 9755)."]}